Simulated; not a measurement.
{"material": "amorphous Ba₃₆Al₃₅Hf₂₉ oxide", "nominal_atomic_percent": {"Al": 14.2, "Ba": 14.6, "Hf": 11.76, "O": 59.43}, "how_its_cells_were_made": "The learned potential PET-MAD-S 1.6 cooled 6 melts of about 99 atoms (starting temperature 4200 to 4500 K) at 93 to 99 K/ps, with its pressure corrected to DFT's, to 45% of their starting temperature, and then to 300 K in a few ps. VASP, in r²SCAN+rVV10 without spin, then relaxed each glass's atoms and volume at 0 K. Springs kept the hot anions from pairing. So fast a quench leaves more disorder than a real glass has, and the composition may really crystallise or unmix.", "cell": "Number 3 of 6. One cell's values scatter about the glass's.", "atoms_in_the_cell": {"Al": 14, "Ba": 15, "Hf": 11, "O": 58}, "structure": {"method": "A learned potential's quench, last relaxed in r²SCAN+rVV10 by our DFT code.", "cubic_cell_side_angstrom": 11.597, "positions_angstrom": {"Al": [[1.07, 2.45, 5.14], [11.14, 6.76, 2.0], [2.63, 5.77, 9.89], [7.31, 2.83, 6.4], [8.19, 4.94, 8.49], [5.06, 1.25, 7.48], [9.83, 3.4, 4.4], [4.29, 0.06, 10.35], [0.26, 4.19, 0.09], [6.67, 10.1, 10.9], [3.01, 4.09, 7.97], [4.1, 3.82, 5.58], [11.54, 1.95, 2.22], [5.48, 6.11, 6.77]], "Ba": [[3.9, 8.47, 0.95], [8.52, 7.04, 4.42], [2.09, 4.66, 2.69], [8.79, 4.44, 0.99], [0.83, 10.3, 0.48], [10.8, 2.63, 8.44], [2.96, 2.69, 10.97], [3.23, 0.11, 4.2], [7.26, 2.1, 10.02], [3.18, 9.0, 8.12], [11.13, 6.62, 9.79], [8.05, 8.12, 7.89], [0.14, 5.72, 6.13], [8.42, 11.48, 5.34], [5.88, 6.2, 10.55]], "Hf": [[5.23, 5.99, 3.05], [2.29, 0.75, 7.84], [6.45, 3.22, 3.62], [9.54, 10.83, 9.51], [1.92, 8.33, 4.2], [5.9, 0.87, 1.71], [9.11, 11.5, 1.14], [6.88, 9.68, 2.62], [11.18, 9.77, 7.03], [9.14, 8.25, 0.57], [5.12, 8.37, 5.0]], "O": [[8.29, 3.34, 7.73], [5.17, 10.58, 2.23], [3.91, 4.58, 9.5], [8.17, 2.69, 4.81], [1.74, 5.44, 8.35], [8.9, 9.67, 2.16], [5.24, 1.59, 3.48], [1.51, 1.03, 6.03], [7.66, 0.12, 2.69], [6.69, 1.26, 6.88], [10.54, 9.09, 8.77], [4.99, 10.05, 10.45], [11.36, 5.14, 1.46], [5.98, 3.66, 5.66], [6.67, 9.63, 4.69], [4.5, 0.92, 0.3], [10.09, 2.74, 2.79], [10.03, 11.51, 7.69], [2.24, 3.78, 5.32], [3.98, 2.62, 7.01], [10.94, 0.35, 1.74], [5.91, 7.93, 2.94], [1.98, 9.61, 2.73], [7.68, 10.21, 9.45], [6.97, 5.04, 2.91], [6.97, 8.85, 0.53], [7.16, 11.57, 0.18], [5.23, 7.91, 6.98], [0.63, 6.96, 3.38], [3.97, 11.52, 7.12], [1.21, 2.01, 3.43], [11.05, 2.93, 5.61], [9.34, 6.88, 2.04], [2.6, 0.07, 9.93], [1.9, 2.66, 8.54], [4.47, 5.94, 1.26], [0.78, 2.68, 0.84], [1.71, 5.04, 11.19], [9.55, 9.22, 5.99], [9.52, 0.86, 10.66], [5.95, 6.46, 5.09], [11.25, 7.93, 0.67], [10.65, 4.11, 10.49], [1.16, 10.72, 7.88], [6.87, 2.64, 1.63], [4.0, 5.18, 6.76], [3.16, 7.39, 10.2], [6.75, 5.82, 7.9], [9.58, 5.87, 7.92], [9.85, 10.06, 11.42], [5.02, 1.22, 9.24], [7.66, 4.53, 10.13], [3.53, 7.12, 3.88], [9.87, 5.11, 4.51], [8.65, 7.29, 10.56], [0.83, 8.48, 5.98], [4.5, 4.21, 3.79], [3.43, 9.36, 5.23]]}}, "density": {"method": "The volume that VASP's r²SCAN+rVV10 gave after the learned potential's quench.", "known_error": "It was 4% from the measured density (root mean square) in 45 oxide glasses and dense films.", "g_per_cm3": 5.67}, "thermal_conductivity": {"method": "Calculated by the harmonic theory of Allen and Feldman, in r²SCAN+rVV10 without spin, by our plane-wave PAW DFT code. That relaxed the cell's atoms again at its volume, to 0.003 eV/Å, and found its force constants by perturbation theory, at 500 eV and Γ. They were interpolated to 4×4×4 wavevectors, with the long-ranged forces of the Born charges. A mode's diffusivity sums its couplings to the others by the heat flux, and we gave that sum's delta function a Gaussian's standard deviation of 1.1 meV, which is four spacings of the lower half of the modes. The modes have Bose–Einstein statistics, and the structure is frozen at every temperature. Anharmonicity, the long free paths of sound waves, any electrons' heat and a film's interfaces are left out.", "known_error": "It usually reads low, and it failed its check on films. For about 55 bulk oxide glasses at room temperature, it gave a median 0.8 of the measured value, and 0.65 to 1.1 for eight in ten. About a quarter of those were measured as diffusivities, which we multiplied by our own heat capacities. For 19 oxide and nitride films the median was 0.8 too, but that range was 0.5 to 1.6, and it predicted the changes between one laboratory's films no better than assuming none. In–Zn and In–Ga–Zn oxides read 0.45 to 0.75, and no oxide of Hf or Zr could be checked. Other temperatures are nearly unchecked, and the cold values can be much lower still, as Si₃N₄'s was at 100 K.", "at_300_k_w_per_m_k": 0.546, "along_x_y_and_z_at_300_k_w_per_m_k": [0.574, 0.509, 0.555], "by_temperature_w_per_m_k": {"100 K": 0.296, "150 K": 0.392, "200 K": 0.461, "250 K": 0.511, "300 K": 0.546, "400 K": 0.59, "500 K": 0.615, "600 K": 0.63}}, "dielectric_response": {"method": "Perturbation theory in r²SCAN+rVV10 by our DFT code, on a shifted 2×2×2 mesh, with the ions' part from the harmonic modes at Γ. One soft mode can dominate that part in a cell.", "known_error": "These weren't themselves checked against measurements. In 356 oxide cells both constants were a median 2% above those of a method in VASP, whose static constant erred by about 25% against measured oxides. That one was 1.6 to 1.8 times too high for five of nine films with much La or Zr, and only 0.4 to 0.6 of the four highest measured constants, those of Nb₂O₅, SrTa₂O₆, LaLuO₃ and a bismuth borate.", "electronic_dielectric_constant": 3.29, "static_dielectric_constant": 12.2, "mean_born_charges_e": {"Al": 2.61, "Ba": 2.68, "Hf": 4.26, "O": -2.13}}, "run_times": ["r²SCAN+rVV10 relaxation, perturbation theory with a field and Allen–Feldman sums in our DFT code (98 atoms): 719 s on 16 vCPUs (AMD EPYC)."]}